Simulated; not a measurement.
{"formula": "Y2Zn", "space_group": "Pnma", "property": "Bader charges", "method": {"name": "r²SCAN, with Bader's analysis of the density", "program": "our DFT code", "known_error": "In our tests on over 100 crystals, our DFT code's and VASP's mean charges of an element differed by 0.01 e in the median, and by about 0.3 e at most, in perchlorates, where our DFT code's match a calculation with all the electrons."}, "notes": ["A Bader charge is not an oxidation state: in a salt it's usually smaller, and in an alloy it also counts how the atoms share the space.", "Our own script averages the atoms' charges, and gives any maximum of the density on a bond between two like atoms of a non-metal or metalloid to those atoms.", "Electrons between the atoms, as in an electride, count as an atom's unless the density has a maximum there."], "values": {"mean_charges_e": {"Y": 1.24, "Zn": -2.47}, "mean_basin_volumes_Å3": {"Y": 20.3, "Zn": 37.0}}, "structure": {"cell": {"a": 6.851, "b": 5.018, "c": 9.035}, "sites": [["Y", "4c", 0.0149, 0.25, 0.1886], ["Y", "4c", 0.1639, 0.25, 0.5785], ["Zn", "4c", 0.2326, 0.25, 0.9008]], "relaxed_in": "r²SCAN", "starting_structure": "a calculated one from the Open Quantum Materials Database"}, "ground_state": {"method": "r²SCAN", "program": "our DFT code", "energy_above_hull_meV_per_atom": 0, "magnetic_order": "none"}, "run_times": {"this_property": ["Our DFT code, r²SCAN single point with Bader charges (12 atoms, 280 k-points): 12 s on 16 vCPUs (AMD EPYC)."]}}